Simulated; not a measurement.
{"formula": "CeNiRhSi2", "space_group": "P4/nmm", "property": "electric field gradients and quadrupole couplings", "method": {"name": "r²SCAN", "program": "our DFT code", "known_error": "In our tests on 74 crystals, none a known magnet or with a U, 83 quadrupole couplings lay typically 10% from the measured ones, but small ones can be far off, and in four salts with nearly degenerate d orbitals Fe's Mössbauer splittings were mostly 1.6 to 3 times too large."}, "notes": ["The gradients are for atoms at rest. Vzz is the tensor's principal value of largest size. A coupling is the size of eQVzz/h, for the isotope's tabulated quadrupole moment Q (Stone, IAEA, INDC(NDS)-0833, 2021). A site's number counts its element's sites in the structure's order.", "Spin–orbit coupling is left out, which can move the gradients at and beside Ce. In our tests it moved some heavy elements' by next to nothing, and Bi's in Bi₂Se₃ by over half.", "The gradient at Ni is less sure than the known error says. In our repeats of gradients over 0.3 × 10²¹ V/m² that passed our other checks, our DFT code's and VASP's sizes differed by over a quarter at 17 of 48 sites of Ni and 12 of 44 of Ir, against 4% of all others.", "The remaining notes are on the crystal's structure and ground state.", "r²SCAN leaves the 4f electron of trivalent Ce at the Fermi level, which can make an insulator a metal. A partly filled 4f shell has several states in r²SCAN, and a calculation can end in one that is up to 0.1 eV per atom above the lowest.", "r²SCAN can give a metal moments that are too large, or that the real one lacks, and can choose the wrong order."], "caution": "Some of these results are doubtful; see the notes after them.", "values": {"sites": {"Ce": {"Vzz_1e21_V_per_m2": null}, "Ni": {"Vzz_1e21_V_per_m2": -0.69, "asymmetry": 0.16, "Vzz_axis": "along c (towards a neighbouring Si)", "isotope": "61Ni", "quadrupole_coupling_size_MHz": 2.71, "highest_NQR_line_MHz": 1.36}, "Rh": {"Vzz_1e21_V_per_m2": -1.36, "asymmetry": 0.24}, "Si1": {"Vzz_1e21_V_per_m2": -3.83, "asymmetry": 0.01}, "Si2": {"Vzz_1e21_V_per_m2": -1.04, "asymmetry": 0.03}}}, "structure": {"origin_choice": 2, "cell": {"a": 4.07, "c": 9.644}, "sites": [["Ce", "2c", 0.25, 0.25, 0.2607], ["Ni", "2c", 0.25, 0.25, 0.6196], ["Rh", "2a", 0.75, 0.25, 0], ["Si", "2b", 0.75, 0.25, 0.5], ["Si", "2c", 0.25, 0.25, 0.865]], "relaxed_in": "r²SCAN", "starting_structure": "a guess, made by putting other elements into another crystal's structure, and relaxing or resizing it with learned potentials"}, "ground_state": {"method": "r²SCAN", "program": "our DFT code", "energy_above_hull_meV_per_atom": 0, "magnetic_order": "antiferromagnetic"}, "notes_on_the_results": {"notes": ["In 10²¹ V/m², Vzz comes out as +2.08 (asymmetry 0.11) at Ce. That isn't given as a value, since the f shell may be partly filled, and this calculation can't be relied on for which of its orbitals are filled.", "At Ni, a coarser mesh of k-points changes the gradient by 16%.", "By Löwdin's projections, Ni's d orbitals hold 8.84 electrons, and dxy + dx²−y² − (dxz + dyz)/2 − dz² is −0.04, with z along the axis of Vzz. These counts move charge from anions to cations, so they compare only between sites with like neighbours, and to about 0.03 electron. A positive imbalance makes Vzz more positive, but uneven p orbitals, which aren't counted, often outweigh it.", "At Rh, Si1 and Si2, a coarser mesh of k-points may change the gradient by up to a quarter, or by 0.04 × 10²¹ V/m² where it is small.", "The gradients are those of the magnetic state, whose order, uneven filling of the orbitals or slight distortion can give a site a gradient or an asymmetry that the structure's symmetry forbids. Where it makes a site's atoms differ, the largest is given. Vzz runs from −1.36 to +0.42 at Rh. An NQR line leaves out the hyperfine field of that order, which would split it."]}, "run_times": {"this_property": ["Our DFT code, r²SCAN single point with electric field gradients, 2 runs (40 atoms, spin-polarised): 4.2 min (105 k-points) and 6.1 min (168 k-points) on 16 vCPUs (Intel Xeon).", "Our DFT code, r²SCAN single point (40 atoms, 150 k-points, spin-polarised): 5.8 min on 16 vCPUs (Intel Xeon).", "Together these used 4.3 vCPU-hours."]}}